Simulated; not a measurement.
{"formula": "Ti2ON2", "space_group": "P1", "property": "relaxed structure and formation energy", "method": {"name": "r²SCAN", "program": "dft", "known_error": "On compounds other than oxides and halides in our tests, it missed measured formation enthalpies by 0.06 eV per atom and volumes by 1.6% on average. Its competing phases and elements may have used any of our builds. Put on one zero, their energies agreed within 0.13 meV per atom in nine of ten, but about one magnetic run in fifty ended in another state."}, "notes": ["A learned potential took the relaxation's first steps, and DFT finished it. No distortion of lower symmetry was looked for, except any that an order of spins or orbitals brings, so the crystal may be unstable against one.", "The hull is built from a list of measured and predicted phases of these elements, in the same method. Most of those were relaxed by a learned potential and then loosely by DFT, which in a few left the potential's cell as it was.", "In our tests the cohesive energies of 22 transition metals missed by 0.4 eV per atom on average, and a compound carries its elements' errors in proportion.", "A label such as Ti1 counts that element's sites, in the structure's order.", "The formation energy is relative to ω-Ti (lower in r²SCAN than its usual form), O₂ molecules and N₂ molecules.", "The gap in r²SCAN is typically 20 to 30% too narrow, by our tests."], "values": {"formation_energy_eV_per_atom": -2.133, "energy_above_hull_meV_per_atom": 59, "cohesive_energy_eV_per_atom": 6.49, "band_gap_eV": 1.34, "gap_is_direct": true, "least_direct_gap_eV": 1.34, "density_g_per_cm3": 4.43, "volume_Å3_per_atom": 10.48, "magnetic_order": "none", "dimensions_of_bonding": 3, "is_polar": true, "nearest_neighbours_Å": {"Ti–N": 1.93, "Ti–O": 1.95}, "neighbours": {"Ti1 and Ti12": "3 N at 1.97 to 2.04 Å and 3 O at 2.00 to 2.11 Å", "Ti2, Ti7 and Ti14": "5 N at 1.97 to 2.07 Å and 1 O at 2.11 to 2.14 Å", "Ti3, Ti4, Ti5, Ti8, Ti9, Ti10, Ti13 and Ti15": "4 N at 1.94 to 2.12 Å and 2 O at 2.06 to 2.15 Å", "Ti6": "3 N (1 at 1.94, 1 at 1.96 and 1 at 1.98 Å) and 3 O (1 at 2.06, 1 at 2.09 and 1 at 2.10 Å) [TiN₃O₃ octahedron, angles 81 to 103°]", "Ti11": "6 N at 2.01 to 2.10 Å", "Ti16": "2 N at 1.93 and 1.98 Å and 4 O at 1.95 to 2.10 Å", "O1, O2, O3, O4, O5, O6, O7 and O8": "4 Ti at 1.95 to 2.15 Å", "N1, N2, N3, N4, N5, N6, N7, N8, N9, N10, N11, N12, N13, N14, N15 and N16": "4 Ti at 1.93 to 2.12 Å"}, "shortest_distances_of_other_pairs_Å": {"Ti–Ti": 2.95}, "lowest_mixture_of_other_formulas": [{"formula": "Ti8N9", "space_group": "P-1", "share_of_atoms": 0.637, "formation_energy_eV_per_atom": -1.872, "structure_is_from": "our own calculations"}, {"formula": "TiO2", "space_group": "I4_1/amd", "share_of_atoms": 0.3, "formation_energy_eV_per_atom": -3.326, "structure_is_from": "the Materials Project"}, {"formula": "N2", "space_group": "Pa-3", "share_of_atoms": 0.062, "formation_energy_eV_per_atom": -0.016, "structure_is_from": "the Materials Project"}], "energy_above_that_mixture_meV_per_atom": 59}, "structure": {"cell": {"a": 8.136, "b": 8.163, "c": 8.177, "alpha": 109.53, "beta": 109.42, "gamma": 109.27}, "sites": [["Ti", "1a", 0, 0, 0], ["Ti", "1a", 0.007, 0.4925, 0.5024], ["Ti", "1a", 0.0463, 0.6968, 0.242], ["Ti", "1a", 0.2189, 0.1702, 0.4542], ["Ti", "1a", 0.2597, 0.466, 0.221], ["Ti", "1a", 0.2698, 0.9573, 0.7089], ["Ti", "1a", 0.3009, 0.7449, 0.9567], ["Ti", "1a", 0.4666, 0.2081, 0.17], ["Ti", "1a", 0.4909, 0.9091, 0.4094], ["Ti", "1a", 0.5158, 0.423, 0.9139], ["Ti", "1a", 0.546, 0.708, 0.7505], ["Ti", "1a", 0.7171, 0.6672, 0.4666], ["Ti", "1a", 0.7436, 0.9575, 0.1993], ["Ti", "1a", 0.7565, 0.4658, 0.7055], ["Ti", "1a", 0.7944, 0.2534, 0.963], ["Ti", "1a", 0.9708, 0.2167, 0.6641], ["O", "1a", 0.0277, 0.2174, 0.9294], ["O", "1a", 0.2052, 0.9497, 0.9302], ["O", "1a", 0.21, 0.1893, 0.7183], ["O", "1a", 0.4886, 0.4653, 0.1659], ["O", "1a", 0.7127, 0.1809, 0.669], ["O", "1a", 0.7646, 0.9161, 0.4425], ["O", "1a", 0.9794, 0.735, 0.4732], ["O", "1a", 0.9811, 0.906, 0.1947], ["N", "1a", 0.0197, 0.4465, 0.2456], ["N", "1a", 0.0319, 0.4908, 0.7577], ["N", "1a", 0.2434, 0.6803, 0.1578], ["N", "1a", 0.2626, 0.2266, 0.2521], ["N", "1a", 0.2941, 0.7255, 0.6981], ["N", "1a", 0.3057, 0.9678, 0.4843], ["N", "1a", 0.481, 0.6894, 0.4786], ["N", "1a", 0.48, 0.415, 0.6592], ["N", "1a", 0.5209, 0.6822, 0.9855], ["N", "1a", 0.5281, 0.1813, 0.9391], ["N", "1a", 0.5294, 0.0067, 0.2157], ["N", "1a", 0.7147, 0.4118, 0.433], ["N", "1a", 0.7501, 0.9978, 0.9768], ["N", "1a", 0.7953, 0.5084, 0.9831], ["N", "1a", 0.8106, 0.7343, 0.7482], ["N", "1a", 0.9922, 0.2293, 0.4345]], "relaxed_in": "r²SCAN", "before_relaxation": {"source": "a calculated one from the Materials Project", "space_group": "P1", "cell": {"a": 8.193, "b": 8.221, "c": 8.235, "alpha": 109.54, "beta": 109.4, "gamma": 109.3}, "sites": [["Ti", "1a", 0, 0, 0], ["Ti", "1a", 0.0071, 0.4916, 0.5019], ["Ti", "1a", 0.0473, 0.6946, 0.2418], ["Ti", "1a", 0.2182, 0.1679, 0.4525], ["Ti", "1a", 0.2595, 0.4647, 0.2186], ["Ti", "1a", 0.269, 0.9553, 0.7073], ["Ti", "1a", 0.3022, 0.7447, 0.9557], ["Ti", "1a", 0.4664, 0.2068, 0.1681], ["Ti", "1a", 0.4909, 0.907, 0.4074], ["Ti", "1a", 0.5156, 0.4203, 0.9103], ["Ti", "1a", 0.5472, 0.7067, 0.7499], ["Ti", "1a", 0.7152, 0.6643, 0.4647], ["Ti", "1a", 0.7437, 0.9552, 0.1981], ["Ti", "1a", 0.7577, 0.4658, 0.7049], ["Ti", "1a", 0.795, 0.2529, 0.9616], ["Ti", "1a", 0.9702, 0.2158, 0.662], ["O", "1a", 0.0282, 0.2171, 0.9279], ["O", "1a", 0.2055, 0.948, 0.9304], ["O", "1a", 0.2104, 0.1886, 0.7169], ["O", "1a", 0.4911, 0.4649, 0.1654], ["O", "1a", 0.7122, 0.1796, 0.6675], ["O", "1a", 0.7643, 0.9141, 0.4418], ["O", "1a", 0.9785, 0.7325, 0.4719], ["O", "1a", 0.9821, 0.9044, 0.1936], ["N", "1a", 0.0206, 0.4446, 0.2452], ["N", "1a", 0.0331, 0.4904, 0.7574], ["N", "1a", 0.2435, 0.6788, 0.1554], ["N", "1a", 0.2634, 0.2269, 0.2517], ["N", "1a", 0.2947, 0.7241, 0.6967], ["N", "1a", 0.3059, 0.9658, 0.4834], ["N", "1a", 0.4801, 0.6876, 0.4776], ["N", "1a", 0.4808, 0.4133, 0.6565], ["N", "1a", 0.5213, 0.6796, 0.9837], ["N", "1a", 0.528, 0.179, 0.9372], ["N", "1a", 0.5307, 0.0059, 0.215], ["N", "1a", 0.7143, 0.4091, 0.4323], ["N", "1a", 0.75, 0.9973, 0.9766], ["N", "1a", 0.7964, 0.5075, 0.9825], ["N", "1a", 0.8115, 0.7345, 0.7479], ["N", "1a", 0.9918, 0.2275, 0.4323]]}}, "notes_on_the_results": {"notes": ["Through its 0 to 4 O and 2 to 6 N, each Ti shares edges with 6 Ti, and corners with 6 Ti (Ti–N/O–Ti 123 to 134°).", "The TiO₂ in the mixture lies 14 meV per atom below its usual form, which is in space group P4_2/mnm (COD 9001681).", "No moments survive from a start with parallel spins.", "The band gap is direct, at Γ."]}, "run_times": {"relaxation_and_ground_state": ["The learned potential PET-MAD, first guess at the structure, which DFT may not use (40 atoms): 14 s on 4 vCPUs (Intel Xeon).", "r²SCAN single point (40 atoms, 3×3×3 k-mesh, spin-polarised): 64 s on 4 vCPUs (AMD EPYC 9R45).", "r²SCAN single point (40 atoms, 96 k-points): 38 s on 16 vCPUs (AMD EPYC).", "r²SCAN relaxation (40 atoms, 3×3×3 k-mesh, 5 steps): 55 s on 4 vCPUs (AMD EPYC 9R45).", "r²SCAN single point with band energies, 2 runs (40 atoms, 3×3×3 k-mesh): 18 s (bands at 8 k-points) and 51 s (bands at 126 k-points) on 16 vCPUs (AMD EPYC).", "Together these used 37 vCPU-minutes."]}}